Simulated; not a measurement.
{"film": "amorphous Ga–Zn oxide (Ga:Zn = 2:1)", "defect": "one added H", "method": "Plane-wave PAW DFT in VASP 6.6.1, with the potentials In_d, Ga_d_GW, Zn, O and H, at 450 eV, in a periodic amorphous cell of about 72 metal atoms, made self-consistent at the one k-point (¼, ¼, ¼). Each run begins with a rough one in PBEsol, which in a charged cell gives a BRMIX warning, as it starts from neutral atoms. Every run is a single point at a structure that r²SCAN relaxed in our DFT code, in a cell that a learned potential had quenched. A defect's structure is a minimum from a search about one site. It needn't be the lowest there, nor its charge the stable one. The cell has one defect for about 100 O, and a uniform background cancels any charge. Its O are matched to the perfect film's by the least movement, which also names any vacant site, and a distance from the defect is from the nearest of that site and its H. r²SCAN and LAK are meta-GGAs, and HSE06 is a screened hybrid. A quadrupole coupling, as NMR sees it, is C_Q = eQV_zz/h, where V_zz is the largest principal value in size of the electric field gradient at the nucleus, with the atoms at rest and no spin. η is that tensor's asymmetry, from 0 to 1, and near 1 the sign of C_Q means little. Q is 2.85783 for ²H, −25.58 for ¹⁷O, 772 for ¹¹⁵In, 107 for ⁷¹Ga and 122 for ⁶⁷Zn, in mb (Pyykkö, Mol. Phys. 116, 1328, 2018), the last good to 8%. The cores are frozen, so their polarisation is left out. The atoms described are any H, any hydroxyl's O, the nearest metal to any H on metal and, where electrons are trapped, the nearby metal or pair of metals whose spheres gain most s electrons in r²SCAN. Beside an H, those must also match the metals that hold the electrons in our DFT code. If that leaves no O or no metal, the most changed one is added, which is that within 4 Å whose 1s level the defect moves most, up or down. In, Ga and Zn count as bonded to O within 2.65, 2.35 and 2.5 Å, and to H within 2.45, 2.2 and 2.25, and H to O within 1.3.", "film's_making": "The film is modelled by 8 cubic, periodic and stoichiometric cells of 168 atoms, with no surface and no hydrogen of their own. A learned potential cooled each from a melt, at 10 K/ps from 1,900 to 700 K, at no pressure. r²SCAN relaxed the cells to zero pressure, though a cube keeps a shear stress of about 1 GPa, and aged them: it put a vacancy (neutral, and +2) or a proton at each O, or a hydride beside each metal atom, relaxed, undid that and relaxed again, and kept any form that was over 0.04 eV lower with no O–O or metal–metal bond. A wider search can still find lower ones. A sputtered or ALD film isn't made so, and its structure may differ.", "known_errors": "Against PySCF's r²SCAN with all electrons in 11 small molecules, the gradients at In, Ga and Zn were on average 10 to 12% too small with the usual potentials, and 2 to 4% with semicore ones, which free the next s and p shells. With either they were about 4% too small at O, and 3% too large at H. In four cells of amorphous InGaZnO₄, semicore potentials raised In's by 10%, Ga's by 9% and Zn's by 4%. No value here is corrected for that. In five defects' cells with the usual potentials, a cutoff of 600 eV or four k-points moved an element's in r²SCAN by under 1% on average. No larger cell was tried, and no second code has repeated a film.", "lab_check": "Against seven measured couplings of Zn, Ga and O in crystalline oxides and hydroxides, r²SCAN's median miss was 20%, which misses our bar of 15%, LAK's 20% and HSE06's 18%. r²SCAN's were 20 to 26% too small at three Ga, 43% at the one Zn, and up to 17% too large at three O. With semicore potentials, which we tried afterwards, its median miss was 18%. We found none at In or H, or in a film.", "series": "Quadrupole couplings: added H atoms in amorphous Ga–Zn oxide (Ga:Zn = 2:1)", "cell": {"name": "cell 5, site 118", "atoms_with_no_defect": "Ga48 Zn24 O96", "side_Å": 12.79, "film's_density_g/cm³": 5.08}, "charge": "−1", "hydrogen_is": "H on metal", "atoms_within_4_Å_of_the_defect_or_described_below,_by_their_numbers_in_this_cell,_xyz_in_Å": "H 168: 0.00 0.00 0.00; Ga 33: -0.74 -0.84 -1.07; Zn 61: -1.34 1.87 0.55; Ga 3: 1.60 1.89 -0.16; O 99: -2.35 0.30 0.92; O 74: 0.22 -0.20 2.65; O 149: 0.31 2.45 1.23; O 118: 0.11 -0.72 -2.76; Ga 32: -1.55 -0.52 2.37; O 106: 0.44 2.46 -1.55; O 83: -0.84 -2.71 -0.80; O 84: 2.41 1.10 1.29; O 157: 2.42 0.81 -1.48; O 148: 1.97 -2.12 -0.76; O 96: -2.27 -0.33 -1.99; Ga 27: 1.21 1.32 2.73; Ga 19: 3.21 -0.85 -1.27; O 75: -2.34 2.58 -0.83; Zn 54: 0.79 1.33 -3.25; O 161: -1.80 -2.32 2.14; Ga 4: 2.18 -2.78 0.93; O 105: 2.47 -1.69 2.42; Zn 71: 0.87 -3.25 -1.95", "about_this_form": ["This form came from a search for H on metal, which usually isn't the lowest at this charge: in r²SCAN a hydroxyl beside a metal–metal bond is often lower."], "nuclei": [{"nucleus": "²H of atom 168", "is": "an H on metal", "neighbours_(and_how_many_O_each_metal_has)": "Ga at 1.55 Å (3 O); nearest O at 2.54 and 2.67 Å", "C_Q_MHz": {"r²SCAN": 0.079, "LAK": 0.082, "HSE06": 0.079}, "η": {"r²SCAN": 0.04, "LAK": 0.04, "HSE06": 0.03}}, {"nucleus": "¹⁷O of atom 74", "is": "the most changed O within 4 Å", "neighbours_(and_how_many_O_each_metal_has)": "Ga at 1.82 Å (5 O), Ga at 1.82 Å (4 O), Zn at 1.98 Å (4 O)", "from_the_defect_Å": 2.67, "in_the_perfect_film": "Ga at 1.85 Å (4 O), Ga at 1.88 Å (5 O), Zn at 2.12 Å (4 O), Zn at 2.27 Å (4 O)", "moved_from_there_Å": 0.8, "in_the_perfect_film_in_r²SCAN": {"C_Q_MHz": -3.3, "η": 0.56}, "C_Q_MHz": {"r²SCAN": 5.35, "LAK": 5.01, "HSE06": 5.52}, "η": {"r²SCAN": 0.85, "LAK": 0.89, "HSE06": 0.85}}, {"nucleus": "⁷¹Ga of atom 33", "is": "the nearest metal to an H on metal", "neighbours": "O at 1.86, 1.90 and 1.90 Å; H at 1.55 Å; nearest metal Ga at 2.77 Å", "from_the_defect_Å": 1.55, "in_the_perfect_film": "O at 1.80, 1.85, 1.86 and 1.88 Å; nearest metal Ga at 2.72 Å", "moved_from_there_Å": 0.13, "in_the_perfect_film_in_r²SCAN": {"C_Q_MHz": -16.9, "η": 0.67}, "C_Q_MHz": {"r²SCAN": -27.0, "LAK": -26.8, "HSE06": -27.5}, "η": {"r²SCAN": 0.4, "LAK": 0.41, "HSE06": 0.4}}], "other_atoms_within_4_Å": {"columns": "the atom (and its neighbours), its distance from the defect in Å, C_Q in MHz in the perfect film in r²SCAN, the same here in r²SCAN, LAK and HSE06, and η here in r²SCAN", "rows": ["Zn 61 (3 O, was 4 O) 2.36 35.5 55.8 56.6 56.2 0.23", "Ga 3 (5 O) 2.49 28.4 21.7 22.1 22.4 0.66", "O 99 (Ga2Zn) 2.54 4.01 3.45 3.25 3.53 0.58", "O 149 (Ga2Zn2) 2.76 1.95 2.50 2.33 2.55 0.82", "O 118 (Ga2Zn2) 2.86 2.68 2.16 2.07 2.29 0.39", "Ga 32 (4 O) 2.88 -14.2 15.9 15.9 16.4 0.70", "O 106 (Ga3Zn) 2.94 -1.73 -1.62 -1.47 -1.73 0.95", "O 83 (Ga3Zn) 2.95 -2.69 -2.76 -2.64 -2.87 0.63", "O 84 (Ga3) 2.95 4.40 4.28 3.99 4.49 0.84", "O 157 (Ga2Zn2) 2.95 3.09 3.00 2.87 3.07 0.52", "O 148 (Ga2Zn) 2.99 5.10 5.22 4.86 5.38 0.31", "O 96 (Ga3) 3.04 5.83 -5.47 -5.14 -5.66 1.00", "Ga 27 (5 O) 3.26 -19.6 18.7 18.9 19.3 0.36", "Ga 19 (4 O) 3.56 13.2 13.8 13.7 -14.2 0.95", "O 75 (Ga2Zn) 3.58 2.62 3.24 2.97 3.40 0.60", "Zn 54 (6 O) 3.60 -22.7 -23.8 -24.3 -24.6 0.19", "O 161 (Ga3) 3.63 5.08 5.10 4.74 5.29 0.66", "Ga 4 (4 O) 3.65 10.8 13.9 13.8 14.5 0.72", "O 105 (Ga3Zn, was Ga2Zn) 3.85 5.24 3.18 3.06 3.24 0.15", "Zn 71 (4 O) 3.89 24.9 23.3 23.8 23.6 0.50"]}, "run_times": ["r²SCAN ground state, with core levels and field gradients, in VASP, 2 runs (168 to 169 atoms): 681 to 718 s each on 16 vCPUs (AMD EPYC).", "LAK ground state, with core levels and field gradients, in VASP (169 atoms): 594 s on 16 vCPUs (AMD EPYC).", "HSE06 ground state, with core levels and field gradients, in VASP (169 atoms): 3,604 s on 16 vCPUs (AMD EPYC)."]}